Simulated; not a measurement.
{"formula": "AgPb3Br6Cl2", "space_group": "C2/m", "property": "magnetic ordering temperature, exchange couplings and magnons", "method": {"name": "r²SCAN linear response, with a classical Monte Carlo", "program": "The DFT code and UppASD 6.0.2"}, "notes": ["These values belong to the calculated collinear order, which may well not be the real one, and another order would have others.", "The spins are turned slightly, with all the electrons free to relax, and the energy is mapped on E = −Σ J e·e over pairs of unit vectors, so a positive J favours parallel spins.", "The model leaves out anisotropy, which can hold a collinear order against a small gain.", "The Curie–Weiss temperature is much rougher than an ordering temperature, and can have the wrong sign where couplings compete.", "A coupling's neighbours are the number of such pairs that an atom of its first site has, on average.", "An element's sites are numbered as they come in the structure.", "The values leave out spin–orbit coupling.", "The remaining notes are on the crystal's structure and ground state.", "Without a U, r²SCAN+rVV10 can turn an insulating oxide or halide with moments into a metal.", "r²SCAN+rVV10 can give a metal moments that are too large, or that the real one lacks, and can choose the wrong order."], "caution": "Some of these results are doubtful; see the notes after them.", "values": {"curie_temperature_K": null, "mean_field_temperature_K": null, "curie_weiss_temperature_K": 15, "model_keeps_the_order": false, "magnon_bandwidth_meV": null, "mean_spins_with_what_they_induce_μB": {"Ag": 0.87}, "chief_couplings": [{"pair": "Ag–Ag", "distance_Å": 6.43, "neighbours": 2, "J_meV": -0.64}, {"pair": "Ag–Ag", "distance_Å": 8.33, "neighbours": 4, "J_meV": 0.36}, {"pair": "Ag–Ag", "distance_Å": 8.51, "neighbours": 2, "J_meV": 0.03}, {"pair": "Ag–Ag", "distance_Å": 10.67, "neighbours": 4, "J_meV": 0.93}, {"pair": "Ag–Ag", "distance_Å": 12.86, "neighbours": 2, "J_meV": 0.14}, {"pair": "Ag–Ag", "distance_Å": 14.64, "neighbours": 4, "J_meV": 0.04}, {"pair": "Ag–Ag", "distance_Å": 21.34, "neighbours": 4, "J_meV": -0.13}]}, "structure": {"cell": {"a": 14.326, "b": 8.513, "c": 6.432, "beta": 92.23}, "sites": [["Ag", "2a", 0, 0, 0], ["Pb", "2d", 0, 0.5, 0.5], ["Pb", "4e", 0.25, 0.25, 0], ["Br", "4i", 0.1437, 0, 0.7522], ["Br", "8j", 0.0797, 0.2415, 0.2532], ["Cl", "4i", 0.3255, 0, 0.2609]], "relaxed_in": "r²SCAN+rVV10", "starting_structure": "a calculated one from the Alexandria database"}, "ground_state": {"method": "r²SCAN+rVV10", "program": "dft", "energy_above_hull_meV_per_atom": 88, "magnetic_order": "ferromagnetic", "kind_of_order_is_decided_in_this_method": false}, "notes_on_the_results": {"notes": ["An oxide or a halide without a gap is often a false metal, whose couplings can be far from the real crystal's.", "In this calculation it is a metal. The moment on Br1 (0.13 μB) counts as induced, and not as a spin. Induced moments are by Hirshfeld's partitioning. Divalent silver is like divalent copper, for which KCuF₃ came out over four times too warm, and it has hardly been tested here.", "All of one atom's couplings add up to: Ag +3.81 meV. The model fades them out between 12 and 24 Å, and each sum is of the faded ones, though the chief couplings are given whole.", "Cooled in UppASD, the model ends in a spiral or canted state, 0.70 meV per spin below this order. That gain is 26.9% of the cooled state's energy. In that state the Ag–Ag pairs at 6.43 Å that are parallel in this order have a mean cosine of −1.00, and the Ag–Ag pairs at 8.33 Å that are parallel in this order have a mean cosine of 0.00.", "In a classical Monte Carlo (UppASD) the cooled state orders at 12 K, against 20 K in mean field. Since that state isn't the collinear order that was calculated, neither of its temperatures is given as a value. Couplings from small turns may not hold so far from the calculated order, so they suggest only that turning some spins would lower it. In one direction its order has next to no stiffness, since its layers or chains are hardly coupled or since couplings cancel, and a lone layer or chain of such spins never quite orders. So the Monte Carlo's figure is only an estimate: the temperature at which the order spreads across the finite sample that was simulated, or across one of its layers. Whether and where the real crystal orders would depend on its anisotropy and on quantum fluctuations, which are left out.", "The response is on a k-mesh of 288 points, with a smearing of 0.1 eV.", "A metal's distant couplings converge slowly. In our test on 142 metals of up to 16 atoms, by the force theorem, a k-mesh 1.5 times as fine, with the couplings faded out by 36 Å, changed the mean-field temperature by a median 1%. It changed those stiffnesses and magnon speeds that we would give as values by a median 3%, and one in ten by over 14%, and it reversed the order's stability against small turns in 9 of the metals.", "The remaining notes are on the crystal's structure and ground state.", "The magnetic order is undecided, since the lowest states are too close to rank with confidence.", "The ground state's Fermi level lies about 0.4 eV below a gap of about 2.8 eV, with 1 hole between them for every 12 atoms."]}, "run_times": {"this_property": ["r²SCAN single point (12 atoms, 50 k-points, spin-polarised, light settings): 9 s on 4 vCPUs (AMD EPYC).", "r²SCAN single point with exchange couplings (12 atoms, 288 k-points, spin-polarised): 7.7 min on 16 vCPUs (Intel Xeon).", "UppASD, classical Heisenberg Monte Carlo temperature scan with the model's ground state (1 spin and 75 couplings per cell, supercells of some thousands of spins): 2.2 min on 2 vCPUs (AMD EPYC).", "Together these used 2.1 vCPU-hours."]}}